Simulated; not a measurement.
{"formula": "NaBeH3", "space_group": "P2_1/c", "property": "electric field gradients and quadrupole couplings", "method": {"name": "r²SCAN", "program": "dft", "known_error": "In our tests on 74 crystals, 83 quadrupole couplings of various elements lay typically 10% from the measured ones, and within 25% four times in five, though small ones can be far off."}, "notes": ["The gradients are for atoms at rest. Vzz is the tensor's principal value of largest size. A coupling is the size of eQVzz/h, for the isotope's tabulated quadrupole moment Q (Stone, IAEA, INDC(NDS)-0833, 2021). A site's number counts its element's sites in the structure's order.", "Our tests had no ²H.", "The remaining notes are on the crystal's structure and ground state.", "The gap in r²SCAN is typically 20 to 30% too narrow, by our tests."], "values": {"sites": {"Na": {"Vzz_1e21_V_per_m2": 0.63, "asymmetry": 0.26, "Vzz_axis": "at 86° to the line to its nearest atom, an H", "isotope": "23Na", "quadrupole_coupling_size_MHz": 1.58, "highest_NQR_line_MHz": 0.801}, "Be": {"Vzz_1e21_V_per_m2": 0.64, "asymmetry": 0.54, "isotope": "9Be", "quadrupole_coupling_size_MHz": 0.813, "highest_NQR_line_MHz": 0.426}, "H1": {"Vzz_1e21_V_per_m2": 0.98, "asymmetry": 0.05, "isotope": "2H", "quadrupole_coupling_size_MHz": 0.068, "highest_NQR_line_MHz": 0.052}, "H2": {"Vzz_1e21_V_per_m2": 0.89, "asymmetry": 0.12, "isotope": "2H", "quadrupole_coupling_size_MHz": 0.062, "highest_NQR_line_MHz": 0.048}, "H3": {"Vzz_1e21_V_per_m2": -0.67, "asymmetry": 0.4, "isotope": "2H", "quadrupole_coupling_size_MHz": 0.047, "highest_NQR_line_MHz": 0.04}}}, "structure": {"cell": {"a": 5.873, "b": 4.097, "c": 9.75, "beta": 113.81}, "sites": [["Na", "4e", 0.2357, 0.2348, 0.2139], ["Be", "4e", 0.35, 0.6442, 0.9923], ["H", "4e", 0.167, 0.7291, 0.8518], ["H", "4e", 0.3228, 0.7263, 0.1255], ["H", "4e", 0.3953, 0.2137, 0.4946]], "relaxed_in": "r²SCAN", "starting_structure": "a calculated one from the Alexandria database"}, "ground_state": {"method": "r²SCAN", "program": "dft", "energy_above_hull_meV_per_atom": 12, "magnetic_order": "none"}, "notes_on_the_results": {"notes": ["The remaining notes are on the crystal's structure and ground state.", "The crystal lies 12 meV per atom above another structure of this formula, one from our own calculations in space group P2_12_12_1."]}, "run_times": {"this_property": ["r²SCAN single point with electric field gradients (20 atoms, 196 k-points): 2 s on 16 vCPUs (AMD EPYC)."]}}